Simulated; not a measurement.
{"formula": "Na2CaCeSe4", "space_group": "P2/m", "property": "spin–orbit splittings at the band edges", "method": {"name": "r²SCAN with spin–orbit coupling", "program": "dft", "known_error": "In our tests on 11 semiconductors with no atom heavier than tellurium, r²SCAN's split-off energies were typically 5% under the measured ones (in Carrier and Wei, arXiv:cond-mat/0403409), while its gaps are usually too narrow, and its spin splittings have had only one test against measurement (Sakano et al., arXiv:1205.3005)."}, "notes": ["The bands, and so the gap, were made self-consistent with spin–orbit coupling, with no atom moved.", "The crystal has an inversion, which with time reversal keeps every level twofold, so no band's spins are split.", "Coordinates of k are in the reciprocal axes of the conventional cell.", "The remaining notes are on the crystal's structure and ground state.", "r²SCAN leaves the 4f electron of trivalent Ce at the Fermi level, which can make an insulator a metal. A partly filled 4f shell has several states in r²SCAN, and a calculation can end in one that is up to 0.1 eV per atom above the lowest."], "caution": "The crystal's structure or ground state is in some doubt; see the notes after the results.", "structure": {"cell": {"a": 7.215, "b": 4.22, "c": 7.218, "beta": 109.27}, "sites": [["Na", "1a", 0, 0, 0], ["Na", "1e", 0.5, 0.5, 0], ["Ca", "1f", 0, 0.5, 0.5], ["Ce", "1g", 0.5, 0, 0.5], ["Se", "2m", 0.2555, 0, 0.7338], ["Se", "2n", 0.2627, 0.5, 0.2651]], "relaxed_in": "r²SCAN+rVV10", "starting_structure": "a calculated one from the Alexandria database"}, "values": {"r²SCAN_gap_without_the_coupling_eV": 0.98, "r²SCAN_gap_with_the_coupling_eV": 0.82, "valence_top_at": "near k = (0.25, 0, −0.15)", "conduction_bottom_at": "near k = (0.33, 0.5, −0.33)", "valence_spin_splitting_meV": 0, "valence_spin_splitting_coefficient_α_eV_Å": 0, "conduction_spin_splitting_meV": 0, "conduction_spin_splitting_coefficient_α_eV_Å": 0}, "ground_state": {"method": "r²SCAN+rVV10", "program": "dft", "energy_above_hull_meV_per_atom": 11, "magnetic_order": "none"}, "notes_on_the_results": {"notes": ["Without the coupling, neither edge is a threefold level that lies clear of the other bands, so no split-off energy is given.", "The remaining notes are on the crystal's structure and ground state.", "At its size, the gap in r²SCAN+rVV10 is typically 20 to 40% too narrow, by our tests, and can be under half the real one.", "Its Ce comes out tetravalent, with no moment, which is doubtful in a compound without N, O, F or Cl: in our tests Ce was trivalent in all 30 such compounds that had a gap and a measured structure, though most of their formulas ask for that. So the real crystal, if it exists, may have moments on Ce, and then a narrower gap or none, whatever the method's usual error."]}, "run_times": {"this_property": ["r²SCAN single point, 2 runs (8 atoms): 12 s (48 k-points) and 22 s (200 k-points) on 4 vCPUs (Intel Xeon).", "r²SCAN single point with band energies, 3 runs (8 atoms, 48 k-points): from 15 s (bands at 22 k-points) to 34 s (bands at 115 k-points) on 4 vCPUs (Intel Xeon), summing to 69 s.", "r²SCAN+SOC single point with band energies (8 atoms, 48 k-points, with a search for the band edges over many further k-points): 11 s on 16 vCPUs (Intel Xeon).", "Together these used 9.8 vCPU-minutes."]}}